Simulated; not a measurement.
{"formula": "C2H10AlB5N2O10", "space_group": "Pc", "property": "refractive index and optical absorption", "method": {"name": "r²SCAN+rVV10 by independent particles, moved to HSE06's gap, without excitons, local fields, phonons or spin–orbit coupling", "program": "dft", "known_error": "In our tests on 54 crystals with direct gaps over 1.2 eV, it missed the refractive index measured below the gap by 3% on average, while Abbe numbers were about a quarter too high, and absorption near the edge was often only half the measured."}, "notes": ["The onsets share the error of HSE06's gap. In our tests on 19 crystals other than halides to which it gave over 6 eV, HSE06 missed the measured gap, mostly an edge of absorption, by 0.65 eV on average, and was usually too narrow.", "The remaining notes are on the crystal's structure and ground state.", "The gap in r²SCAN+rVV10 is typically 20 to 30% too narrow, by our tests."], "structure": {"cell": {"a": 6.657, "b": 7.963, "c": 10.382, "beta": 98.04}, "sites": [["N", "2a", 0, 0.1068, 0], ["N", "2a", 0.0525, 0.3129, 0.6808], ["H", "2a", 0.0783, 0.0692, 0.7558], ["H", "2a", 0.0804, 0.4362, 0.7072], ["H", "2a", 0.1519, 0.1141, 0.043], ["H", "2a", 0.1384, 0.2826, 0.6074], ["H", "2a", 0.2591, 0.2128, 0.8336], ["H", "2a", 0.8017, 0.2205, 0.8511], ["H", "2a", 0.9085, 0.1346, 0.0718], ["H", "2a", 0.8992, 0.3048, 0.6435], ["H", "2a", 0.9636, -0.012, 0.9663], ["H", "2a", 0.9856, 0.3561, 0.9359], ["Al", "2a", 0.5016, 0.1953, 0.4801], ["B", "2a", 0.105, 0.262, 0.3686], ["B", "2a", 0.3682, 0.3158, 0.2167], ["B", "2a", 0.5589, 0.12, 0.0944], ["B", "2a", 0.5964, 0.4566, 0.6666], ["B", "2a", 0.7413, 0.2931, 0.2765], ["C", "2a", 0.0998, 0.1976, 0.7926], ["C", "2a", 0.9604, 0.2311, 0.8937], ["O", "2a", 0.169, 0.3202, 0.2572], ["O", "2a", 0.2377, 0.2118, 0.474], ["O", "2a", 0.3749, 0.1781, 0.1217], ["O", "2a", 0.406, 0.4765, 0.1585], ["O", "2a", 0.5387, 0.2799, 0.3271], ["O", "2a", 0.5712, -0.013, 0.4945], ["O", "2a", 0.6296, 0.3056, 0.6107], ["O", "2a", 0.7355, 0.1729, 0.1679], ["O", "2a", 0.7615, 0.4629, 0.2321], ["O", "2a", 0.9022, 0.2482, 0.3795]], "relaxed_in": "r²SCAN+rVV10", "starting_structure": "a measured one from the Crystallography Open Database"}, "values": {"refractive_index_at_long_wavelengths": 1.52, "electronic_permittivity": 2.32, "refractive_index_at_589_nm": 1.53, "refractive_index_at_589_nm_by_polarisation": {"along b": 1.52, "along c": 1.53, "perpendicular to the bc plane": 1.55}, "birefringence_at_long_wavelengths": 0.032, "birefringence_at_589_nm": 0.033, "abbe_number": 85, "onset_of_direct_absorption_at_1_per_μm_eV": 7.82, "onset_above_band_gap_eV": 0.62, "onset_of_direct_absorption_at_10_per_μm_eV": 8.98, "direct_absorption_at_589_nm_per_μm": 0, "efficiency_of_an_ideal_solar_cell_0.5_μm_thick_by_direct_absorption_percent": 0.0}, "ground_state": {"method": "r²SCAN+rVV10", "program": "dft", "energy_above_hull_meV_per_atom": 46, "magnetic_order": "none"}, "notes_on_the_results": {"notes": ["Every transition is moved up by 1.31 eV, which makes the least direct gap 7.20 eV, as in HSE06. That is also its band gap.", "The transition across r²SCAN+rVV10's least direct gap, at Γ, is forbidden or nearly so: its Kane energy 2|p|²/m is under 0.01 eV. The first transition at that point whose mean Kane energy is 1 eV or more lies 2.35 eV higher.", "Direct absorption that is under 1 per μm, but can still matter in a thick piece, begins at the least direct gap of 7.20 eV.", "Some polarisation reaches 1 per μm at 7.77 eV, and at 8.10 eV all of them do, a spread of 0.33 eV. The first polarisation lies nearly perpendicular to the bc plane and the last at 8° from c, 87° apart.", "Up to 14 eV, the mean ε₂, smoothed, has a peak of 1.9 at 11.8 eV."]}, "run_times": {"this_property": ["HSE06 single point with band energies (60 atoms, 12 k-points, bands at 6 k-points): 58 s on 16 vCPUs (AMD EPYC).", "r²SCAN+rVV10 single point with independent-particle optics, 2 runs (60 atoms, 36 k-points): 46 s (1 k-point for the optics, 101 empty bands) and 12 min (146 empty bands) on 16 vCPUs (AMD EPYC).", "Together these used 3.6 vCPU-hours."]}}